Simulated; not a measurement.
{"formula": "BaSrBiF2", "space_group": "I4mm", "property": "electric field gradients and quadrupole couplings", "method": {"name": "r²SCAN+rVV10", "program": "dft", "known_error": "In our tests on 74 crystals, 83 quadrupole couplings of various elements lay typically 10% from the measured ones, and within 25% four times in five, though small ones can be far off."}, "notes": ["The gradients are for atoms at rest. Vzz is the tensor's principal value of largest size. A coupling is the size of eQVzz/h, for the isotope's tabulated quadrupole moment Q (Stone, IAEA, INDC(NDS)-0833, 2021, and for Bi arXiv:2503.19488). The gradients are calculated with harder PAW data than usual, which can change the gradients at elements other than Bi by about a tenth.", "Spin–orbit coupling is left out, which can move the gradients at and beside Bi. In our tests it moved some heavy elements' by next to nothing, and Bi's in Bi₂Se₃ by over half."], "caution": "Some of these results are doubtful; see the notes after them.", "values": {"sites": {"Ba": {"Vzz_1e21_V_per_m2": -5.59, "asymmetry": 0.0, "isotope": "137Ba", "quadrupole_coupling_size_MHz": 31.9, "highest_NQR_line_MHz": 15.9}, "Sr": {"Vzz_1e21_V_per_m2": 1.01, "asymmetry": 0.0, "isotope": "87Sr", "quadrupole_coupling_size_MHz": 7.44, "highest_NQR_line_MHz": 1.24}, "Bi": {"Vzz_1e21_V_per_m2": -73.8, "asymmetry": 0.0, "Vzz_axis": "along c", "isotope": "209Bi", "quadrupole_coupling_size_MHz": 753, "highest_NQR_line_MHz": 126}, "F": {"Vzz_1e21_V_per_m2": -1.15, "asymmetry": 0.44}}}, "structure": {"cell": {"a": 4.145, "c": 14.808}, "sites": [["Ba", "2a", 0, 0, 0], ["Sr", "2a", 0, 0, 0.3009], ["Bi", "2a", 0, 0, 0.6554], ["F", "4b", 0, 0.5, 0.3918]], "relaxed_in": "r²SCAN+rVV10", "starting_structure": "a calculated one from the Alexandria database"}, "ground_state": {"method": "r²SCAN+rVV10", "program": "dft", "energy_above_hull_meV_per_atom": 40, "magnetic_order": "none"}, "notes_on_the_results": {"notes": ["By Löwdin's projections, Bi's p orbital along the axis of Vzz holds 1.43 electrons, and the two across it 1.13 each on average. These counts move charge from anions to cations, so they compare only between sites with like neighbours, and to about 0.03 electron. In our tests such counts followed large changes of a gradient, but not always those of about 10%.", "At Ba, Sr and F, a coarser mesh of k-points may change the gradient by up to a quarter, or by 0.04 × 10²¹ V/m² where it is small."]}, "run_times": {"this_property": ["r²SCAN+rVV10 single point with electric field gradients (5 atoms, 3,087 k-points, 800 eV cutoff): 65 s on 16 vCPUs (Intel Xeon).", "r²SCAN+rVV10 single point with electric field gradients (5 atoms, 1,728 k-points, 800 eV cutoff): 88 s on 4 vCPUs (Intel Xeon).", "r²SCAN+rVV10 single point (5 atoms, 800 k-points): 22 s on 4 vCPUs (Intel Xeon).", "Together these used 25 vCPU-minutes."]}}